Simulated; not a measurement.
{"formula": "Na4IrSbO6", "space_group": "C2", "property": "effective masses", "method": {"name": "r²SCAN without spin–orbit coupling or phonons, as the bare bands' conductivity masses, averaged over each edge's carriers at 300 K", "program": "The DFT code and BoltzTraP2 26.3.1"}, "notes": ["A carrier's mass is the harmonic mean over directions.", "The distance to the next band is the least at one k-point, among the states within 0.1 eV of the edge.", "Spin–orbit coupling on its heavy atoms can change the masses markedly.", "Coordinates of k are in the reciprocal axes of the conventional cell.", "The remaining notes are on the crystal's structure and ground state.", "In our tests on compounds of Rh, Ir, Pd, Pt or Au with oxygen or a halogen, the gap in r²SCAN was typically 30 to 50% narrower than HSE06's, which may itself be too wide.", "With spin–orbit coupling a gap in r²SCAN is usually too narrow, so it needn't be nearer the real one than the gap without."], "caution": "Some of these results are doubtful; see the notes after them.", "values": {"electron_mass_mₑ": 0.5, "electron_masses_by_direction_mₑ": {"at 4° from the normal to the ab plane": 0.46, "across that direction": 0.53}, "electron_density_of_states_mass_mₑ": 0.49, "effective_density_of_conduction_states_at_300_K_per_cm3": 8.7e+18, "conduction_bottom_at": "Γ", "distance_to_the_next_conduction_band_eV": 1.41, "hole_mass_mₑ": 8.2, "hole_masses_by_direction_mₑ": {"along b": 7.1, "at 4° from [10−1]": 7.4, "at 2° from [101]": 11}, "hole_density_of_states_mass_mₑ": 11, "effective_density_of_valence_states_at_300_K_per_cm3": 9.4e+20, "valence_top_at": "zone-boundary point k = (0, 1, 0)", "distance_to_the_next_valence_band_eV": 0.03}, "structure": {"cell": {"a": 5.471, "b": 9.469, "c": 5.618, "beta": 109.06}, "sites": [["Na", "2a", 0, 0, 0], ["Na", "2a", 0, 0.3179, 0], ["Na", "2a", 0, 0.6726, 0], ["Na", "2b", 0, 0.161, 0.5], ["Ir", "2b", 0, 0.8286, 0.5], ["Sb", "2b", 0, 0.4946, 0.5], ["O", "4c", 0.2068, 0.6564, 0.7096], ["O", "4c", 0.2394, 0.4817, 0.2908], ["O", "4c", 0.2447, 0.3461, 0.7091]], "relaxed_in": "r²SCAN", "starting_structure": "a calculated one from the Open Quantum Materials Database"}, "ground_state": {"method": "r²SCAN", "program": "dft", "energy_above_hull_meV_per_atom": 2, "magnetic_order": "none"}, "notes_on_the_results": {"on_the_method": {"known_error": "We have no test on bands as narrow as its holes', whose masses depend strongly on the functional, and whose real carriers often hop as small polarons."}}, "run_times": {"this_property": ["r²SCAN single point with band energies, 5 runs (12 atoms, 80 k-points): from 5 s (bands at 129 k-points) to 32 s (bands at 320 k-points) on 16 vCPUs, summing to 80 s.", "BoltzTraP2, band interpolation and Boltzmann transport (12 atoms, 4 bands, 528 irreducible k-points): 10 s on 4 vCPUs (AMD EPYC).", "Together these used 22 vCPU-minutes."]}}